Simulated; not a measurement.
{"formula": "Cd2Sn2SbP3", "space_group": "C2", "property": "point defect", "of": {"defect": "Sb vacancy"}, "method": {"name": "r²SCAN+rVV10 supercell at one k-point, searched from several starting structures in PBEsol, corrected for its size, and set against HSE06's band edges", "program": "VASP 6.6.1, with our DFT code for the band edges and the permittivity, and pydefect 0.10.1 for the correction", "known_error": "Seven anion vacancies' levels were 0.6 eV from measured ones on average; formation energies were 0.5 eV off for Schottky and Frenkel pairs, nearly all in halides, and a like calculation of neutral oxygen vacancies was 0.8 eV off."}, "notes": ["Charges from +3 to −1 were calculated, in a supercell of 48 atoms whose images lie 11.3 Å apart. There, at one mean-value k-point, away from Γ, VASP relaxed twelve defect structures with PBEsol, and then, with r²SCAN+rVV10, the best at each charge that the defect held. A relaxation stops, often at its first step in the second functional, once it is predicted to gain under 4 meV more in the first or 8 meV in the second, and that gain is counted. One that runs out of steps may have up to 50 meV left. The size correction (after Kumagai and Oba) uses a static permittivity of 13.3 to 14.7 by axis, from our DFT code's perturbation theory with r²SCAN. That functional gives this crystal a direct gap of only 0.48 eV, so the permittivity is a rough one, from a coarse k-mesh that avoids the points of high symmetry."], "caution": "Some of these results are doubtful; see the notes after them.", "structure": {"cell": {"a": 13.273, "b": 6.029, "c": 6.097, "beta": 116.65}, "sites": [["Cd", "4c", 0.1358, 0, 0.8632], ["Sn", "4c", 0.1286, 0.5332, 0.3909], ["Sb", "2a", 0, 0.2603, 0], ["P", "2b", 0, 0.7672, 0.5], ["P", "4c", 0.2505, 0.2739, 0.7393]], "relaxed_in": "r²SCAN+rVV10", "starting_structure": "a calculated one from the Open Quantum Materials Database"}, "values": {"host_band_gap_eV": 0.8, "stable_charges": [0, -1], "further_charges_may_be_stable": true, "transition_levels": [{"charges": "0/-1", "above_valence_band_eV": 0.24, "below_conduction_band_eV": 0.56, "kind": "probably a shallow acceptor"}], "formation_energy_with_fermi_level_at_valence_band_top_eV": {"0": 1.5, "-1": 1.74}, "formation_energy_with_fermi_level_in_mid_gap_eV": 1.34, "growth_for_these_energies": {"favours_the_defect": "most", "chemical_potentials_from_elements_at_0_K_eV": {"Sb": -0.05}, "in_equilibrium_with": ["the phases into which the crystal would decompose, in its place", "elemental Sn", "solid CdSnSb₂ from the Materials Project", "solid CdSb from the Materials Project"]}, "opposite_growth": {"chemical_potentials_from_elements_at_0_K_eV": {"Sb": 0.0}, "in_equilibrium_with": ["the phases into which the crystal would decompose, in its place", "elemental Sb"], "adds_to_formation_energy_eV": 0.05}, "unpaired_electrons": {"0": 1, "-1": 0}}, "ground_state": {"method": "r²SCAN+rVV10", "program": "our DFT code", "energy_above_hull_meV_per_atom": 25, "magnetic_order": "none"}, "notes_on_the_results": {"notes": ["Aligned by the mean electrostatic potential, HSE06's valence-band top lies 0.21 eV below r²SCAN+rVV10's, and its conduction-band bottom 0.14 eV above r²SCAN+rVV10's, whose gap is 0.45 eV with the supercell's settings. These values leave out spin–orbit coupling, which narrows the ground state's gap by 0.05 eV. Unless it is said below, a deep level stays put while those edges move, so its depth changes by that edge's shift.", "At a charge of 0 the hole has a wide orbital made of the band's own states, so that hole's energy is counted from the valence-band top, and moves with it from r²SCAN to HSE06.", "At a charge of 0, with one unpaired electron and 55% of the atoms' spin on two Sn and two P, its 2 nearest Sn (at first 2.77 Å away) move about 0.5 Å inwards, and its 2 nearest Cd (at first 2.78 Å away) move about 0.1 Å outwards. At a charge of −1, its 2 nearest Sn (at first 2.77 Å away) move about 0.55 Å inwards, and its 2 nearest Cd (at first 2.78 Å away) move about 0.05 Å outwards.", "These energies put the crystal 25 meV per atom above its competing phases of other formulas, which is within the functional's error, so it is taken as level with them, which narrows the chemical potentials' range or fixes them.", "The following capture's numbers are only for information, and aren't settled, since a carrier has a wide orbital, which so small a cell confines. At a charge of 0 the defect can capture an electron from the conduction-band bottom, which frees 0.56 eV. The atoms then move, by 3.5 amu^½ Å in mass-weighted distance, and give 0.15 eV to phonons, so the emission peaks at 0.41 eV. Of that relaxation, 0.03 eV is the correction for the cell's size, mostly for the ions' polarisation beyond it. The motion and its forces are only those within the cell. By the forces that set off that motion, the phonons' mean energy is 19 meV, and so the Huang–Rhys factor is 8.3. That makes the band 0.13 eV wide at half its height in the cold, and 0.21 eV at 300 K. The two states' parabolas cross 0.27 eV up, which is the classical barrier to capture without light. Any error in HSE06's gap passes into these energies.", "With the Fermi level at the conduction-band bottom, P on Sb's site and a distant vacancy of P together cost 0.7 eV less, so there this vacancy may turn into such a pair. The charge +1 would be stable if its energy weren't taken to move with the valence-band top from r²SCAN to HSE06. In our runs HSE06 gave about two thirds of such defects a positive charge, so any level near that band may be wrong, and +1 may be stable.", "With the Fermi level at the valence-band top, the formation energy is 1.54 eV at a charge of +1. By these runs that charge is never stable, and in a larger cell the defect may not keep it.", "The level (0/−1) is probably shallow, since nearly all of its depth is the correction for the cell's size.", "The remaining notes are on the crystal's structure and ground state.", "In r²SCAN+rVV10, a gap as narrow as this crystal's is often half the real one, or less."]}, "run_times": {"this_property": ["Our DFT code, r²SCAN single point, 2 runs (8 atoms): 21 s (50 k-points) and 29 s (200 k-points) on 4 vCPUs.", "Our DFT code, r²SCAN single point with band energies, 2 runs (8 atoms, 120 k-points): 11 s (bands at 5 k-points) and 71 s (bands at 180 k-points) on 4 vCPUs.", "Our DFT code, HSE06 single point with band energies (8 atoms, 75 k-points, bands at 1 k-point): 83 s on 16 vCPUs (AMD EPYC).", "Our DFT code, r²SCAN single point with band energies (8 atoms, 5×5×5 k-mesh, bands at 4 k-points): 10 s on 4 vCPUs (AMD EPYC 9R45).", "Our DFT code, r²SCAN DFPT permittivity and Born charges with their ground state (8 atoms, 48 k-points): 8.2 min on 4 vCPUs (Intel Xeon Platinum 8488C).", "Our DFT code, r²SCAN DFPT Γ-point phonons with their ground state (8 atoms, 48 k-points): 40 min on 4 vCPUs (Intel Xeon 6975P-C).", "pydefect, finite-size charge corrections, 13 runs: 2 to 3 s each on 4 vCPUs, summing to 28 s.", "Its runs, timed or not, include those on the perfect crystal, and any on an element, but not those behind its hull of competing phases."]}}